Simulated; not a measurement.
{"material": "amorphous SrO on GaN", "family": "amorphous insulators on GaN and silicon carbide", "design": {"channel": "GaN", "host": "Sr", "guest": null, "share": 0.2, "nitrogen": 0}, "what": "one periodic stack of amorphous SrO and GaN(0001), with two interfaces", "formula": "Ga120Sr53H18N120O62", "method": "Quenched from the melt with the learned potential PET-MAD, and partly relaxed in r²SCAN with the channel's inner planes held. The barriers use this stack's line-up, HSE06 edges for the channel, and dielectric-dependent PBE0 edges for the vibrating glass. The channel is two mirrored halves, whose backs are capped with hydrogen and face each other across a gap.", "check_against_measurements": {"summary": "Barriers for holes were compared with 18 photoemission values from three groups, mostly of simple oxides on GaN. A change of insulator within one group's values was 0.63 eV off, against 1.03 eV for predicting no change, but among the metal oxides alone it was hardly better than predicting no change. Barriers for electrons failed the same check (1.6 eV off, no better than no change), and oxynitrides, the interface's own dipole and the other properties are unchecked.", "properties": {"barrier for holes": {"bar": "missed, with an error in a change of 0.63 eV, where 0.5 was allowed and predicting no change gives 1.03", "least_change_taken_as_resolved": "0.65 eV"}}, "failed": {"barrier for electrons": "an error in a change of 1.63 eV, against a bar of 0.50 and 1.60 for predicting no change"}}, "known_limit": "Against 12 measured cases on GaN and SiC, ten of this method's conduction edges were within about 0.8 eV, as often high as low. MgO's was about 3 eV too low, and that of an oxide of Al and Ti 1.5 eV too high. So a change in the barrier for electrons between insulators was no better than predicting none.", "caveats": ["By our own rule, a cell is partly crystallised if its cations' strongest Bragg peak is over half a perfect crystal's. Glassy ones have 0.15 to 0.4 of it, and some lie between.", "The hybrid's gaps of these glasses can miss those of real films by about 2 eV either way. Silica's is 9.9 eV against a measured 8.9 (Afanas'ev and Stesmans, 2000), and MgO's barriers on GaN are 2.3 eV for holes and 0.1 for electrons, against a measured 1.2 and 2.8 (Supardan and colleagues, 2019)."], "quench_ps": 13.8, "partly_crystallised": false, "strongest_bragg_peak_of_the_cations": 0.297, "barriers_ev": {"electrons": 0.763, "holes": 0.208}, "r2scan_gap_at_one_k_point_ev": 1.758, "largest_force_left_ev_angstrom": 0.45, "structure_from_learned_potential": {"lattice_angstrom": [[9.567, 5.524, 0.0], [-9.567, 5.524, 0.0], [0.0, 0.0, 52.906]], "sites_fractional": [["Ga", 0.9906, 0.4887, 0.5316], ["Ga", 0.1663, 0.8255, 0.5321], ["Ga", 0.9833, 0.9765, 0.5291], ["Ga", 0.1668, 0.3315, 0.5322], ["Ga", 0.3309, 0.6616, 0.5234], ["Ga", 0.3241, 0.1575, 0.5322], ["Ga", 0.5043, 0.5159, 0.5318], ["Ga", 0.6641, 0.8261, 0.522], ["Ga", 0.5066, 0.0027, 0.5332], ["Ga", 0.6621, 0.3464, 0.5331], ["Ga", 0.8396, 0.6883, 0.5268], ["Ga", 0.8401, 0.162, 0.5323], ["N", 0.1617, 0.6573, 0.5185], ["N", 0.3364, 0.995, 0.5198], ["N", 0.1539, 0.156, 0.52], ["N", 0.3321, 0.4962, 0.5174], ["N", 0.4981, 0.8324, 0.5179], ["N", 0.4904, 0.3354, 0.5201], ["N", 0.6664, 0.6632, 0.5147], ["N", 0.8288, 0.9957, 0.5164], ["N", 0.6723, 0.175, 0.5211], ["N", 0.8325, 0.5096, 0.5194], ["N", 0.0148, 0.8349, 0.5151], ["N", 0.0003, 0.329, 0.5185], ["Ga", 0.1633, 0.6657, 0.4809], ["Ga", 0.3334, 0.9994, 0.4825], ["Ga", 0.1656, 0.1655, 0.4823], ["Ga", 0.3331, 0.497, 0.4805], ["Ga", 0.4993, 0.8354, 0.4797], ["Ga", 0.4987, 0.3331, 0.4826], ["Ga", 0.6661, 0.6637, 0.4788], ["Ga", 0.8355, 0.0026, 0.4798], ["Ga", 0.6681, 0.1688, 0.483], ["Ga", 0.8328, 0.5002, 0.4819], ["Ga", 0.0026, 0.8342, 0.4796], ["Ga", 0.0005, 0.3328, 0.4818], ["N", 0.0, 0.5, 0.4691], ["N", 0.1667, 0.8333, 0.4691], ["N", 0.0, 0.0, 0.4691], ["N", 0.1667, 0.3333, 0.4691], ["N", 0.3333, 0.6667, 0.4691], ["N", 0.3333, 0.1667, 0.4691], ["N", 0.5, 0.5, 0.4691], ["N", 0.6667, 0.8333, 0.4691], ["N", 0.5, 0.0, 0.4691], ["N", 0.6667, 0.3333, 0.4691], ["N", 0.8333, 0.6667, 0.4691], ["N", 0.8333, 0.1667, 0.4691], ["Ga", 0.0, 0.5, 0.4321], ["Ga", 0.1667, 0.8333, 0.4321], ["Ga", 0.0, 0.0, 0.4321], ["Ga", 0.1667, 0.3333, 0.4321], ["Ga", 0.3333, 0.6667, 0.4321], ["Ga", 0.3333, 0.1667, 0.4321], ["Ga", 0.5, 0.5, 0.4321], ["Ga", 0.6667, 0.8333, 0.4321], ["Ga", 0.5, 0.0, 0.4321], ["Ga", 0.6667, 0.3333, 0.4321], ["Ga", 0.8333, 0.6667, 0.4321], ["Ga", 0.8333, 0.1667, 0.4321], ["N", 0.1667, 0.6667, 0.42], ["N", 0.3333, 1.0, 0.42], ["N", 0.1667, 0.1667, 0.42], ["N", 0.3333, 0.5, 0.42], ["N", 0.5, 0.8333, 0.42], ["N", 0.5, 0.3333, 0.42], ["N", 0.6667, 0.6667, 0.42], ["N", 0.8333, 1.0, 0.42], ["N", 0.6667, 0.1667, 0.42], ["N", 0.8333, 0.5, 0.42], ["N", 0.0, 0.8333, 0.42], ["N", 1.0, 0.3333, 0.42], ["Ga", 0.1667, 0.6667, 0.3831], ["Ga", 0.3333, 1.0, 0.3831], ["Ga", 0.1667, 0.1667, 0.3831], ["Ga", 0.3333, 0.5, 0.3831], ["Ga", 0.5, 0.8333, 0.3831], ["Ga", 0.5, 0.3333, 0.3831], ["Ga", 0.6667, 0.6667, 0.3831], ["Ga", 0.8333, 1.0, 0.3831], ["Ga", 0.6667, 0.1667, 0.3831], ["Ga", 0.8333, 0.5, 0.3831], ["Ga", 0.0, 0.8333, 0.3831], ["Ga", 1.0, 0.3333, 0.3831], ["N", 0.0, 0.5, 0.371], ["N", 0.1667, 0.8333, 0.371], ["N", 0.0, 0.0, 0.371], ["N", 0.1667, 0.3333, 0.371], ["N", 0.3333, 0.6667, 0.371], ["N", 0.3333, 0.1667, 0.371], ["N", 0.5, 0.5, 0.371], ["N", 0.6667, 0.8333, 0.371], ["N", 0.5, 0.0, 0.371], ["N", 0.6667, 0.3333, 0.371], ["N", 0.8333, 0.6667, 0.371], ["N", 0.8333, 0.1667, 0.371], ["Ga", 0.0, 0.5, 0.334], ["Ga", 0.1667, 0.8333, 0.334], ["Ga", 0.0, 0.0, 0.334], ["Ga", 0.1667, 0.3333, 0.334], ["Ga", 0.3333, 0.6667, 0.334], ["Ga", 0.3333, 0.1667, 0.334], ["Ga", 0.5, 0.5, 0.334], ["Ga", 0.6667, 0.8333, 0.334], ["Ga", 0.5, 0.0, 0.334], ["Ga", 0.6667, 0.3333, 0.334], ["Ga", 0.8333, 0.6667, 0.334], ["Ga", 0.8333, 0.1667, 0.334], ["N", 0.1667, 0.6667, 0.3219], ["N", 0.3333, 1.0, 0.3219], ["N", 0.1667, 0.1667, 0.3219], ["N", 0.3333, 0.5, 0.3219], ["N", 0.5, 0.8333, 0.3219], ["N", 0.5, 0.3333, 0.3219], ["N", 0.6667, 0.6667, 0.3219], ["N", 0.8333, 1.0, 0.3219], ["N", 0.6667, 0.1667, 0.3219], ["N", 0.8333, 0.5, 0.3219], ["N", 0.0, 0.8333, 0.3219], ["N", 1.0, 0.3333, 0.3219], ["H", 0.3333, 1.0, 0.3026], ["H", 0.1667, 0.1667, 0.3026], ["H", 0.3333, 0.5, 0.3026], ["H", 0.5, 0.8333, 0.3026], ["H", 0.6667, 0.6667, 0.3026], ["H", 0.6667, 0.1667, 0.3026], ["H", 0.8333, 0.5, 0.3026], ["H", 0.0, 0.8333, 0.3026], ["H", 1.0, 0.3333, 0.3026], ["Ga", 0.9984, 0.4937, 0.0077], ["Ga", 0.163, 0.8349, 0.9982], ["Ga", 0.9968, 0.9976, 0.9966], ["Ga", 0.1706, 0.3347, 0.999], ["Ga", 0.3322, 0.6651, 0.9979], ["Ga", 0.3335, 0.1673, 0.0094], ["Ga", 0.502, 0.4949, 0.9957], ["Ga", 0.6665, 0.8367, 0.9968], ["Ga", 0.4964, 0.0074, 0.9978], ["Ga", 0.6662, 0.3294, 0.0088], ["Ga", 0.8356, 0.6584, 0.9977], ["Ga", 0.8354, 0.1777, 0.9992], ["N", 0.1639, 0.6667, 0.0116], ["N", 0.3297, 0.9972, 0.0131], ["N", 0.1639, 0.1638, 0.0121], ["N", 0.3388, 0.5012, 0.011], ["N", 0.4975, 0.8376, 0.0101], ["N", 0.5018, 0.3345, 0.014], ["N", 0.6679, 0.6648, 0.0094], ["N", 0.8343, 0.0062, 0.0102], ["N", 0.6641, 0.162, 0.0136], ["N", 0.8324, 0.4963, 0.0144], ["N", 0.9957, 0.8313, 0.0111], ["N", 0.0055, 0.3321, 0.014], ["Ga", 0.1694, 0.6693, 0.0493], ["Ga", 0.3332, 0.9966, 0.05], ["Ga", 0.1622, 0.1657, 0.0496], ["Ga", 0.3346, 0.5006, 0.0479], ["Ga", 0.5005, 0.8336, 0.0476], ["Ga", 0.5003, 0.3364, 0.0512], ["Ga", 0.6666, 0.6668, 0.0472], ["Ga", 0.8332, 0.9998, 0.0476], ["Ga", 0.6663, 0.1627, 0.0502], ["Ga", 0.8341, 0.5026, 0.0513], ["Ga", 0.9994, 0.8337, 0.048], ["Ga", 0.0006, 0.3309, 0.0504], ["N", 0.0, 0.5, 0.0612], ["N", 0.1667, 0.8333, 0.0612], ["N", 0.0, 0.0, 0.0612], ["N", 0.1667, 0.3333, 0.0612], ["N", 0.3333, 0.6667, 0.0612], ["N", 0.3333, 0.1667, 0.0612], ["N", 0.5, 0.5, 0.0612], ["N", 0.6667, 0.8333, 0.0612], ["N", 0.5, 0.0, 0.0612], ["N", 0.6667, 0.3333, 0.0612], ["N", 0.8333, 0.6667, 0.0612], ["N", 0.8333, 0.1667, 0.0612], ["Ga", 0.0, 0.5, 0.0982], ["Ga", 0.1667, 0.8333, 0.0982], ["Ga", 0.0, 0.0, 0.0982], ["Ga", 0.1667, 0.3333, 0.0982], ["Ga", 0.3333, 0.6667, 0.0982], ["Ga", 0.3333, 0.1667, 0.0982], ["Ga", 0.5, 0.5, 0.0982], ["Ga", 0.6667, 0.8333, 0.0982], ["Ga", 0.5, 0.0, 0.0982], ["Ga", 0.6667, 0.3333, 0.0982], ["Ga", 0.8333, 0.6667, 0.0982], ["Ga", 0.8333, 0.1667, 0.0982], ["N", 0.1667, 0.6667, 0.1103], ["N", 0.3333, 1.0, 0.1103], ["N", 0.1667, 0.1667, 0.1103], ["N", 0.3333, 0.5, 0.1103], ["N", 0.5, 0.8333, 0.1103], ["N", 0.5, 0.3333, 0.1103], ["N", 0.6667, 0.6667, 0.1103], ["N", 0.8333, 1.0, 0.1103], ["N", 0.6667, 0.1667, 0.1103], ["N", 0.8333, 0.5, 0.1103], ["N", 0.0, 0.8333, 0.1103], ["N", 1.0, 0.3333, 0.1103], ["Ga", 0.1667, 0.6667, 0.1473], ["Ga", 0.3333, 1.0, 0.1473], ["Ga", 0.1667, 0.1667, 0.1473], ["Ga", 0.3333, 0.5, 0.1473], ["Ga", 0.5, 0.8333, 0.1473], ["Ga", 0.5, 0.3333, 0.1473], ["Ga", 0.6667, 0.6667, 0.1473], ["Ga", 0.8333, 1.0, 0.1473], ["Ga", 0.6667, 0.1667, 0.1473], ["Ga", 0.8333, 0.5, 0.1473], ["Ga", 0.0, 0.8333, 0.1473], ["Ga", 1.0, 0.3333, 0.1473], ["N", 0.0, 0.5, 0.1594], ["N", 0.1667, 0.8333, 0.1594], ["N", 0.0, 0.0, 0.1594], ["N", 0.1667, 0.3333, 0.1594], ["N", 0.3333, 0.6667, 0.1594], ["N", 0.3333, 0.1667, 0.1594], ["N", 0.5, 0.5, 0.1594], ["N", 0.6667, 0.8333, 0.1594], ["N", 0.5, 0.0, 0.1594], ["N", 0.6667, 0.3333, 0.1594], ["N", 0.8333, 0.6667, 0.1594], ["N", 0.8333, 0.1667, 0.1594], ["Ga", 0.0, 0.5, 0.1964], ["Ga", 0.1667, 0.8333, 0.1964], ["Ga", 0.0, 0.0, 0.1964], ["Ga", 0.1667, 0.3333, 0.1964], ["Ga", 0.3333, 0.6667, 0.1964], ["Ga", 0.3333, 0.1667, 0.1964], ["Ga", 0.5, 0.5, 0.1964], ["Ga", 0.6667, 0.8333, 0.1964], ["Ga", 0.5, 0.0, 0.1964], ["Ga", 0.6667, 0.3333, 0.1964], ["Ga", 0.8333, 0.6667, 0.1964], ["Ga", 0.8333, 0.1667, 0.1964], ["N", 0.1667, 0.6667, 0.2085], ["N", 0.3333, 1.0, 0.2085], ["N", 0.1667, 0.1667, 0.2085], ["N", 0.3333, 0.5, 0.2085], ["N", 0.5, 0.8333, 0.2085], ["N", 0.5, 0.3333, 0.2085], ["N", 0.6667, 0.6667, 0.2085], ["N", 0.8333, 1.0, 0.2085], ["N", 0.6667, 0.1667, 0.2085], ["N", 0.8333, 0.5, 0.2085], ["N", 0.0, 0.8333, 0.2085], ["N", 1.0, 0.3333, 0.2085], ["H", 0.3333, 1.0, 0.2277], ["H", 0.1667, 0.1667, 0.2277], ["H", 0.3333, 0.5, 0.2277], ["H", 0.5, 0.8333, 0.2277], ["H", 0.6667, 0.6667, 0.2277], ["H", 0.6667, 0.1667, 0.2277], ["H", 0.8333, 0.5, 0.2277], ["H", 0.0, 0.8333, 0.2277], ["H", 1.0, 0.3333, 0.2277], ["O", 0.9531, 0.4487, 0.5652], ["O", 0.5087, 0.3967, 0.6626], ["Sr", 0.4903, 0.931, 0.6557], ["O", 0.2783, 0.2396, 0.6176], ["O", 0.7135, 0.1694, 0.9107], ["O", 0.9906, 0.8962, 0.7249], ["Sr", 0.1348, 0.6343, 0.6514], ["Sr", 0.9195, 0.2681, 0.8815], ["O", 0.3647, 0.6335, 0.6663], ["Sr", 0.4337, 0.3694, 0.5841], ["O", 0.4799, 0.4276, 0.7884], ["O", 0.0064, 0.9987, 0.9619], ["Sr", 0.2141, 0.9705, 0.827], ["O", 0.7951, 0.7694, 0.779], ["O", 0.8442, 0.2616, 0.9688], ["O", 0.2025, 0.358, 0.566], ["O", 0.2983, 0.1913, 0.8429], ["Sr", 0.4879, 0.8578, 0.941], ["Sr", 0.9896, 0.8354, 0.6364], ["Sr", 0.035, 0.8492, 0.766], ["Sr", 0.5572, 0.652, 0.8768], ["O", 0.8607, 0.095, 0.7272], ["O", 0.8683, 0.8254, 0.5542], ["Sr", 0.5049, 0.0939, 0.8846], ["Sr", 0.1907, 0.3263, 0.8232], ["Sr", 0.2215, 0.6038, 0.8798], ["O", 0.31, 0.656, 0.9639], ["Sr", 0.6568, 0.6328, 0.8129], ["O", 0.5356, 0.6053, 0.5627], ["O", 0.4715, 0.7582, 0.7446], ["Sr", 0.3002, 0.6541, 0.7085], ["O", 0.6685, 0.8458, 0.9626], ["O", 0.261, 0.8908, 0.6338], ["Sr", 0.8285, 0.2712, 0.8224], ["O", 0.6048, 0.1471, 0.8435], ["Sr", 0.8548, 0.1413, 0.6361], ["O", 0.9793, 0.6095, 0.7557], ["O", 0.3396, 0.9348, 0.7896], ["Sr", 0.0879, 0.1305, 0.5877], ["Sr", 0.7345, 0.8334, 0.7405], ["Sr", 0.8839, 0.9289, 0.8621], ["Sr", 0.5408, 0.0013, 0.7617], ["O", 0.299, 0.1349, 0.5662], ["Sr", 0.5466, 0.3259, 0.8359], ["O", 0.3345, 0.4997, 0.8544], ["Sr", 0.6723, 0.2757, 0.9457], ["O", 0.6724, 0.8229, 0.8382], ["Sr", 0.8911, 0.6159, 0.58], ["O", 0.1517, 0.7311, 0.6933], ["O", 0.6298, 0.5719, 0.7228], ["O", 0.1544, 0.3156, 0.9656], ["O", 0.6627, 0.2519, 0.7456], ["O", 0.4903, 0.4321, 0.9637], ["Sr", 0.0016, 0.6045, 0.8227], ["Sr", 0.72, 0.1612, 0.7009], ["O", 0.7226, 0.9966, 0.6702], ["O", 0.1162, 0.0684, 0.7903], ["Sr", 0.72, 0.2186, 0.5833], ["Sr", 0.2528, 0.3618, 0.6532], ["O", 0.0559, 0.6509, 0.9064], ["Sr", 0.8928, 0.2798, 0.758], ["O", 0.6473, 0.1666, 0.6268], ["Sr", 0.1387, 0.8701, 0.8881], ["O", 0.9346, 0.606, 0.6225], ["O", 0.7644, 0.477, 0.8119], ["O", 0.9541, 0.1584, 0.8425], ["O", 0.8857, 0.959, 0.6135], ["Sr", 0.961, 0.1757, 0.9414], ["Sr", 0.3555, 0.1782, 0.7773], ["Sr", 0.5935, 0.6273, 0.6771], ["O", 0.4955, 0.0664, 0.9653], ["Sr", 0.4307, 0.5109, 0.75], ["O", 0.991, 0.7992, 0.8456], ["O", 0.9598, 0.4638, 0.8574], ["O", 0.4681, 0.0771, 0.6872], ["Sr", 0.1822, 0.6038, 0.7672], ["O", 0.0545, 0.4281, 0.7967], ["O", 0.1818, 0.8498, 0.9643], ["Sr", 0.3649, 0.1472, 0.6493], ["O", 0.1548, 0.1227, 0.6775], ["O", 0.5283, 0.9856, 0.5671], ["Sr", 0.3225, 0.9577, 0.5894], ["O", 0.8577, 0.6112, 0.9656], ["O", 0.1364, 0.7808, 0.5656], ["Sr", 0.5464, 0.3155, 0.7086], ["O", 0.1217, 0.3221, 0.9069], ["Sr", 0.5068, 0.9155, 0.8293], ["Sr", 0.7138, 0.8713, 0.5812], ["Sr", 0.7352, 0.4173, 0.6474], ["O", 0.796, 0.3971, 0.6881], ["O", 0.8392, 0.7361, 0.6711], ["Sr", 0.3089, 0.2966, 0.8827], ["O", 0.0671, 0.3778, 0.6306], ["Sr", 0.1184, 0.1942, 0.7261], ["O", 0.423, 0.6814, 0.9086], ["O", 0.3078, 0.0931, 0.9073], ["Sr", 0.9075, 0.9646, 0.6873], ["O", 0.5819, 0.4388, 0.876], ["O", 0.8272, 0.7811, 0.8972], ["Sr", 0.3314, 0.4833, 0.9394], ["O", 0.7422, 0.088, 0.7877], ["O", 0.3179, 0.865, 0.8603], ["O", 0.8581, 0.1167, 0.5652], ["O", 0.1905, 0.4411, 0.736], ["Sr", 0.8196, 0.7776, 0.9423], ["Sr", 0.7308, 0.4842, 0.7667], ["Sr", 0.2617, 0.0794, 0.9504], ["O", 0.6537, 0.3794, 0.5672], ["Sr", 0.9108, 0.6335, 0.7076], ["O", 0.33, 0.1978, 0.7342], ["Sr", 0.8407, 0.5728, 0.8809], ["Sr", 0.1376, 0.4922, 0.5914], ["Sr", 0.2287, 0.9757, 0.7042], ["Sr", 0.8754, 0.9943, 0.8041], ["Sr", 0.0751, 0.6212, 0.9489]]}, "structure_after_r2scan": {"lattice_angstrom": [[9.567, 5.524, 0.0], [-9.567, 5.524, 0.0], [0.0, 0.0, 52.906]], "sites_fractional": [["Ga", 0.9917, 0.4902, 0.5319], ["Ga", 0.1697, 0.8275, 0.5322], ["Ga", 0.9811, 0.9763, 0.5298], ["Ga", 0.1679, 0.3334, 0.5321], ["Ga", 0.3346, 0.6631, 0.5247], ["Ga", 0.3232, 0.1583, 0.5321], ["Ga", 0.5039, 0.5163, 0.5295], ["Ga", 0.6556, 0.8081, 0.5284], ["Ga", 0.5095, 0.0045, 0.5335], ["Ga", 0.6632, 0.3501, 0.5323], ["Ga", 0.84, 0.6852, 0.5268], ["Ga", 0.8392, 0.1605, 0.5324], ["N", 0.164, 0.6582, 0.5188], ["N", 0.3383, 0.9972, 0.5198], ["N", 0.1525, 0.1563, 0.52], ["N", 0.3311, 0.4963, 0.5167], ["N", 0.5008, 0.8334, 0.5185], ["N", 0.4897, 0.3358, 0.5196], ["N", 0.6699, 0.6606, 0.514], ["N", 0.8201, 0.9869, 0.5181], ["N", 0.6735, 0.1777, 0.521], ["N", 0.8351, 0.5094, 0.5189], ["N", 0.0149, 0.8354, 0.5158], ["N", 0.0001, 0.3294, 0.5188], ["Ga", 0.1642, 0.6656, 0.4814], ["Ga", 0.334, 0.9996, 0.4826], ["Ga", 0.1647, 0.1653, 0.4825], ["Ga", 0.3326, 0.4977, 0.4803], ["Ga", 0.5014, 0.8357, 0.4809], ["Ga", 0.4985, 0.3333, 0.4823], ["Ga", 0.6669, 0.6659, 0.4788], ["Ga", 0.8322, 0.9996, 0.4814], ["Ga", 0.6681, 0.1689, 0.4831], ["Ga", 0.8333, 0.5007, 0.4818], ["Ga", 0.0027, 0.8344, 0.4801], ["Ga", 0.0003, 0.3327, 0.4821], ["N", 0.0, 0.5, 0.4691], ["N", 0.1667, 0.8333, 0.4691], ["N", 0.0, 0.0, 0.4691], ["N", 0.1667, 0.3333, 0.4691], ["N", 0.3333, 0.6667, 0.4691], ["N", 0.3333, 0.1667, 0.4691], ["N", 0.5, 0.5, 0.4691], ["N", 0.6667, 0.8333, 0.4691], ["N", 0.5, 0.0, 0.4691], ["N", 0.6667, 0.3333, 0.4691], ["N", 0.8333, 0.6667, 0.4691], ["N", 0.8333, 0.1667, 0.4691], ["Ga", 0.0, 0.5, 0.4321], ["Ga", 0.1667, 0.8333, 0.4321], ["Ga", 0.0, 0.0, 0.4321], ["Ga", 0.1667, 0.3333, 0.4321], ["Ga", 0.3333, 0.6667, 0.4321], ["Ga", 0.3333, 0.1667, 0.4321], ["Ga", 0.5, 0.5, 0.4321], ["Ga", 0.6667, 0.8333, 0.4321], ["Ga", 0.5, 0.0, 0.4321], ["Ga", 0.6667, 0.3333, 0.4321], ["Ga", 0.8333, 0.6667, 0.4321], ["Ga", 0.8333, 0.1667, 0.4321], ["N", 0.1667, 0.6667, 0.42], ["N", 0.3333, 1.0, 0.42], ["N", 0.1667, 0.1667, 0.42], ["N", 0.3333, 0.5, 0.42], ["N", 0.5, 0.8333, 0.42], ["N", 0.5, 0.3333, 0.42], ["N", 0.6667, 0.6667, 0.42], ["N", 0.8333, 1.0, 0.42], ["N", 0.6667, 0.1667, 0.42], ["N", 0.8333, 0.5, 0.42], ["N", 0.0, 0.8333, 0.42], ["N", 1.0, 0.3333, 0.42], ["Ga", 0.1667, 0.6667, 0.3831], ["Ga", 0.3333, 1.0, 0.3831], ["Ga", 0.1667, 0.1667, 0.3831], ["Ga", 0.3333, 0.5, 0.3831], ["Ga", 0.5, 0.8333, 0.3831], ["Ga", 0.5, 0.3333, 0.3831], ["Ga", 0.6667, 0.6667, 0.3831], ["Ga", 0.8333, 1.0, 0.3831], ["Ga", 0.6667, 0.1667, 0.3831], ["Ga", 0.8333, 0.5, 0.3831], ["Ga", 0.0, 0.8333, 0.3831], ["Ga", 1.0, 0.3333, 0.3831], ["N", 0.0, 0.5, 0.371], ["N", 0.1667, 0.8333, 0.371], ["N", 0.0, 0.0, 0.371], ["N", 0.1667, 0.3333, 0.371], ["N", 0.3333, 0.6667, 0.371], ["N", 0.3333, 0.1667, 0.371], ["N", 0.5, 0.5, 0.371], ["N", 0.6667, 0.8333, 0.371], ["N", 0.5, 0.0, 0.371], ["N", 0.6667, 0.3333, 0.371], ["N", 0.8333, 0.6667, 0.371], ["N", 0.8333, 0.1667, 0.371], ["Ga", 0.0, 0.5, 0.334], ["Ga", 0.1667, 0.8333, 0.334], ["Ga", 0.0, 0.0, 0.334], ["Ga", 0.1667, 0.3333, 0.334], ["Ga", 0.3333, 0.6667, 0.334], ["Ga", 0.3333, 0.1667, 0.334], ["Ga", 0.5, 0.5, 0.334], ["Ga", 0.6667, 0.8333, 0.334], ["Ga", 0.5, 0.0, 0.334], ["Ga", 0.6667, 0.3333, 0.334], ["Ga", 0.8333, 0.6667, 0.334], ["Ga", 0.8333, 0.1667, 0.334], ["N", 0.1667, 0.6667, 0.3219], ["N", 0.3333, 1.0, 0.3219], ["N", 0.1667, 0.1667, 0.3219], ["N", 0.3333, 0.5, 0.3219], ["N", 0.5, 0.8333, 0.3219], ["N", 0.5, 0.3333, 0.3219], ["N", 0.6667, 0.6667, 0.3219], ["N", 0.8333, 1.0, 0.3219], ["N", 0.6667, 0.1667, 0.3219], ["N", 0.8333, 0.5, 0.3219], ["N", 0.0, 0.8333, 0.3219], ["N", 1.0, 0.3333, 0.3219], ["H", 0.3333, 1.0, 0.3026], ["H", 0.1667, 0.1667, 0.3026], ["H", 0.3333, 0.5, 0.3026], ["H", 0.5, 0.8333, 0.3026], ["H", 0.6667, 0.6667, 0.3026], ["H", 0.6667, 0.1667, 0.3026], ["H", 0.8333, 0.5, 0.3026], ["H", 0.0, 0.8333, 0.3026], ["H", 1.0, 0.3333, 0.3026], ["Ga", 0.9854, 0.4765, 0.0027], ["Ga", 0.1615, 0.8302, 0.9978], ["Ga", 0.9974, 0.9985, 0.9965], ["Ga", 0.1707, 0.3345, 0.9996], ["Ga", 0.3291, 0.6619, 0.9976], ["Ga", 0.3339, 0.1651, 0.0085], ["Ga", 0.5008, 0.4917, 0.996], ["Ga", 0.6649, 0.836, 0.9965], ["Ga", 0.4967, 0.0067, 0.9975], ["Ga", 0.666, 0.3275, 0.0082], ["Ga", 0.8346, 0.6568, 0.9975], ["Ga", 0.8368, 0.1805, 0.0006], ["N", 0.1551, 0.6561, 0.0102], ["N", 0.3287, 0.9944, 0.0128], ["N", 0.1652, 0.1634, 0.012], ["N", 0.3399, 0.5008, 0.0112], ["N", 0.4958, 0.8357, 0.0099], ["N", 0.5014, 0.3321, 0.0141], ["N", 0.6673, 0.6645, 0.0092], ["N", 0.8336, 0.0059, 0.01], ["N", 0.6633, 0.16, 0.0139], ["N", 0.8311, 0.495, 0.014], ["N", 0.9953, 0.8309, 0.0108], ["N", 0.0071, 0.3291, 0.0151], ["Ga", 0.1663, 0.666, 0.0479], ["Ga", 0.3329, 0.9963, 0.0496], ["Ga", 0.1627, 0.1658, 0.0493], ["Ga", 0.3347, 0.5008, 0.0479], ["Ga", 0.4998, 0.8333, 0.0473], ["Ga", 0.5003, 0.3361, 0.051], ["Ga", 0.6667, 0.6668, 0.047], ["Ga", 0.8331, 0.0, 0.0475], ["Ga", 0.666, 0.1628, 0.0503], ["Ga", 0.8353, 0.5026, 0.0506], ["Ga", 0.9993, 0.8335, 0.0477], ["Ga", 0.0013, 0.3328, 0.0506], ["N", 0.0, 0.5, 0.0612], ["N", 0.1667, 0.8333, 0.0612], ["N", 0.0, 0.0, 0.0612], ["N", 0.1667, 0.3333, 0.0612], ["N", 0.3333, 0.6667, 0.0612], ["N", 0.3333, 0.1667, 0.0612], ["N", 0.5, 0.5, 0.0612], ["N", 0.6667, 0.8333, 0.0612], ["N", 0.5, 0.0, 0.0612], ["N", 0.6667, 0.3333, 0.0612], ["N", 0.8333, 0.6667, 0.0612], ["N", 0.8333, 0.1667, 0.0612], ["Ga", 0.0, 0.5, 0.0982], ["Ga", 0.1667, 0.8333, 0.0982], ["Ga", 0.0, 0.0, 0.0982], ["Ga", 0.1667, 0.3333, 0.0982], ["Ga", 0.3333, 0.6667, 0.0982], ["Ga", 0.3333, 0.1667, 0.0982], ["Ga", 0.5, 0.5, 0.0982], ["Ga", 0.6667, 0.8333, 0.0982], ["Ga", 0.5, 0.0, 0.0982], ["Ga", 0.6667, 0.3333, 0.0982], ["Ga", 0.8333, 0.6667, 0.0982], ["Ga", 0.8333, 0.1667, 0.0982], ["N", 0.1667, 0.6667, 0.1103], ["N", 0.3333, 1.0, 0.1103], ["N", 0.1667, 0.1667, 0.1103], ["N", 0.3333, 0.5, 0.1103], ["N", 0.5, 0.8333, 0.1103], ["N", 0.5, 0.3333, 0.1103], ["N", 0.6667, 0.6667, 0.1103], ["N", 0.8333, 1.0, 0.1103], ["N", 0.6667, 0.1667, 0.1103], ["N", 0.8333, 0.5, 0.1103], ["N", 0.0, 0.8333, 0.1103], ["N", 1.0, 0.3333, 0.1103], ["Ga", 0.1667, 0.6667, 0.1473], ["Ga", 0.3333, 1.0, 0.1473], ["Ga", 0.1667, 0.1667, 0.1473], ["Ga", 0.3333, 0.5, 0.1473], ["Ga", 0.5, 0.8333, 0.1473], ["Ga", 0.5, 0.3333, 0.1473], ["Ga", 0.6667, 0.6667, 0.1473], ["Ga", 0.8333, 1.0, 0.1473], ["Ga", 0.6667, 0.1667, 0.1473], ["Ga", 0.8333, 0.5, 0.1473], ["Ga", 0.0, 0.8333, 0.1473], ["Ga", 1.0, 0.3333, 0.1473], ["N", 0.0, 0.5, 0.1594], ["N", 0.1667, 0.8333, 0.1594], ["N", 0.0, 0.0, 0.1594], ["N", 0.1667, 0.3333, 0.1594], ["N", 0.3333, 0.6667, 0.1594], ["N", 0.3333, 0.1667, 0.1594], ["N", 0.5, 0.5, 0.1594], ["N", 0.6667, 0.8333, 0.1594], ["N", 0.5, 0.0, 0.1594], ["N", 0.6667, 0.3333, 0.1594], ["N", 0.8333, 0.6667, 0.1594], ["N", 0.8333, 0.1667, 0.1594], ["Ga", 0.0, 0.5, 0.1964], ["Ga", 0.1667, 0.8333, 0.1964], ["Ga", 0.0, 0.0, 0.1964], ["Ga", 0.1667, 0.3333, 0.1964], ["Ga", 0.3333, 0.6667, 0.1964], ["Ga", 0.3333, 0.1667, 0.1964], ["Ga", 0.5, 0.5, 0.1964], ["Ga", 0.6667, 0.8333, 0.1964], ["Ga", 0.5, 0.0, 0.1964], ["Ga", 0.6667, 0.3333, 0.1964], ["Ga", 0.8333, 0.6667, 0.1964], ["Ga", 0.8333, 0.1667, 0.1964], ["N", 0.1667, 0.6667, 0.2085], ["N", 0.3333, 1.0, 0.2085], ["N", 0.1667, 0.1667, 0.2085], ["N", 0.3333, 0.5, 0.2085], ["N", 0.5, 0.8333, 0.2085], ["N", 0.5, 0.3333, 0.2085], ["N", 0.6667, 0.6667, 0.2085], ["N", 0.8333, 1.0, 0.2085], ["N", 0.6667, 0.1667, 0.2085], ["N", 0.8333, 0.5, 0.2085], ["N", 0.0, 0.8333, 0.2085], ["N", 1.0, 0.3333, 0.2085], ["H", 0.3333, 1.0, 0.2277], ["H", 0.1667, 0.1667, 0.2277], ["H", 0.3333, 0.5, 0.2277], ["H", 0.5, 0.8333, 0.2277], ["H", 0.6667, 0.6667, 0.2277], ["H", 0.6667, 0.1667, 0.2277], ["H", 0.8333, 0.5, 0.2277], ["H", 0.0, 0.8333, 0.2277], ["H", 1.0, 0.3333, 0.2277], ["O", 0.9587, 0.4638, 0.5659], ["O", 0.5092, 0.4045, 0.6655], ["Sr", 0.4782, 0.9088, 0.6651], ["O", 0.3073, 0.2425, 0.6176], ["O", 0.7414, 0.2202, 0.9125], ["O", 0.9956, 0.9154, 0.7269], ["Sr", 0.1536, 0.6669, 0.6508], ["Sr", 0.9319, 0.2768, 0.8815], ["O", 0.3658, 0.6484, 0.6717], ["Sr", 0.4384, 0.3778, 0.5829], ["O", 0.4587, 0.4294, 0.7884], ["O", 0.008, 0.0073, 0.962], ["Sr", 0.2504, 0.9671, 0.8284], ["O", 0.7914, 0.7754, 0.7807], ["O", 0.8609, 0.3071, 0.9735], ["O", 0.215, 0.3762, 0.5655], ["O", 0.2873, 0.1843, 0.8402], ["Sr", 0.4828, 0.8538, 0.9401], ["Sr", 0.0009, 0.879, 0.6409], ["Sr", 0.0378, 0.8568, 0.7677], ["Sr", 0.5709, 0.6429, 0.8787], ["O", 0.8323, 0.0918, 0.7323], ["O", 0.8608, 0.8216, 0.5549], ["Sr", 0.5317, 0.1542, 0.8863], ["Sr", 0.1904, 0.3245, 0.8204], ["Sr", 0.2391, 0.6096, 0.8769], ["O", 0.3139, 0.6559, 0.9635], ["Sr", 0.6297, 0.6367, 0.8121], ["O", 0.5391, 0.6428, 0.5574], ["O", 0.4461, 0.7491, 0.7461], ["Sr", 0.2618, 0.6434, 0.7116], ["O", 0.6699, 0.8509, 0.9623], ["O", 0.3083, 0.9025, 0.6339], ["Sr", 0.8215, 0.2746, 0.8232], ["O", 0.5923, 0.1576, 0.8436], ["Sr", 0.8507, 0.166, 0.6375], ["O", 0.9731, 0.6127, 0.756], ["O", 0.2969, 0.9271, 0.7835], ["Sr", 0.094, 0.1649, 0.5918], ["Sr", 0.7133, 0.8293, 0.7434], ["Sr", 0.9033, 0.9293, 0.8626], ["Sr", 0.5332, 0.0037, 0.7625], ["O", 0.3029, 0.1473, 0.5661], ["Sr", 0.5353, 0.3366, 0.8353], ["O", 0.352, 0.4943, 0.8532], ["Sr", 0.6754, 0.3064, 0.9475], ["O", 0.6839, 0.8194, 0.842], ["Sr", 0.9096, 0.6416, 0.5818], ["O", 0.1527, 0.7572, 0.6917], ["O", 0.6292, 0.584, 0.7254], ["O", 0.1503, 0.3273, 0.9663], ["O", 0.6481, 0.2611, 0.749], ["O", 0.4869, 0.4212, 0.9644], ["Sr", 0.9865, 0.6087, 0.8228], ["Sr", 0.7206, 0.1806, 0.7033], ["O", 0.7259, 0.0235, 0.6721], ["O", 0.1061, 0.107, 0.7827], ["Sr", 0.7307, 0.2447, 0.5831], ["Sr", 0.2518, 0.3349, 0.6534], ["O", 0.0691, 0.6451, 0.9061], ["Sr", 0.8958, 0.3167, 0.7584], ["O", 0.6695, 0.2304, 0.6268], ["Sr", 0.1575, 0.8645, 0.8869], ["O", 0.9585, 0.645, 0.6246], ["O", 0.749, 0.4923, 0.8131], ["O", 0.9494, 0.1584, 0.8429], ["O", 0.8896, 0.9858, 0.6153], ["Sr", 0.9585, 0.189, 0.9422], ["Sr", 0.3537, 0.1856, 0.7755], ["Sr", 0.582, 0.6315, 0.6807], ["O", 0.5046, 0.0754, 0.9655], ["Sr", 0.4025, 0.4936, 0.7484], ["O", 0.023, 0.8166, 0.8461], ["O", 0.9575, 0.4651, 0.8571], ["O", 0.4725, 0.093, 0.6895], ["Sr", 0.1862, 0.6248, 0.7708], ["O", 0.0378, 0.4332, 0.7978], ["O", 0.1821, 0.85, 0.9639], ["Sr", 0.4299, 0.1668, 0.6462], ["O", 0.1264, 0.0913, 0.6709], ["O", 0.5364, 0.9992, 0.5676], ["Sr", 0.3307, 0.9733, 0.5898], ["O", 0.852, 0.6092, 0.965], ["O", 0.1483, 0.7905, 0.566], ["Sr", 0.547, 0.3304, 0.7099], ["O", 0.1242, 0.3115, 0.9079], ["Sr", 0.5443, 0.9299, 0.8333], ["Sr", 0.7249, 0.8995, 0.5828], ["Sr", 0.7548, 0.4675, 0.6501], ["O", 0.8026, 0.4186, 0.6905], ["O", 0.8277, 0.7473, 0.6724], ["Sr", 0.2968, 0.2853, 0.8811], ["O", 0.0838, 0.365, 0.6256], ["Sr", 0.0857, 0.1765, 0.7402], ["O", 0.4292, 0.6758, 0.9085], ["O", 0.3065, 0.0898, 0.9066], ["Sr", 0.8979, 0.9778, 0.6907], ["O", 0.5747, 0.4058, 0.8801], ["O", 0.8258, 0.7664, 0.897], ["Sr", 0.3319, 0.4789, 0.9387], ["O", 0.7047, 0.0629, 0.7943], ["O", 0.3289, 0.8525, 0.8593], ["O", 0.8652, 0.1328, 0.5659], ["O", 0.1566, 0.438, 0.7406], ["Sr", 0.8265, 0.786, 0.9417], ["Sr", 0.7224, 0.5023, 0.7672], ["Sr", 0.2618, 0.0805, 0.9495], ["O", 0.6582, 0.3983, 0.5657], ["Sr", 0.9129, 0.6563, 0.7091], ["O", 0.3261, 0.2383, 0.7332], ["Sr", 0.843, 0.5566, 0.8839], ["Sr", 0.1517, 0.5139, 0.5905], ["Sr", 0.2266, 0.004, 0.7025], ["Sr", 0.8753, 0.002, 0.8042], ["Sr", 0.0782, 0.6189, 0.9485]]}, "definitions": "The barrier for holes is the channel's valence edge less the insulator's, and that for electrons is the insulator's conduction edge less the channel's. By our own rule, the glass's valence edge passes over one filled level for every 20 anions, which in oxides usually puts it 0.2 to 0.7 eV under the highest, and with nitrogen can put it further. Its conduction edge passes over up to as many empty levels that are spread over fewer than ten atoms.", "run_times": ["r²SCAN and HSE06 on the channel's crystal (4 atoms): 11 s on 16 vCPUs (Intel Xeon).", "melt, quench and vibrations of the glass with PET-MAD, 6 runs (100 atoms): 852 to 1,405 s each on 4 vCPUs (AMD EPYC, Intel Xeon).", "r²SCAN relaxation of the glass in the DFT code, 6 runs (100 atoms): 129 to 1,080 s each on 16 vCPUs (AMD EPYC, Intel Xeon).", "levels of the glass in the DFT code, once with HSE06 and twice with dielectric-dependent PBE0, 6 runs (100 atoms): 289 to 394 s each on 16 vCPUs (AMD EPYC, Intel Xeon).", "melt and quench of the insulator on the channel with PET-MAD, 10 runs (283 atoms): 1,301 to 3,777 s each on 16 vCPUs (AMD EPYC).", "r²SCAN relaxation of the stack in the DFT code, 10 runs (373 atoms): 446 to 1,446 s each on 16 vCPUs (AMD EPYC, Intel Xeon)."]}